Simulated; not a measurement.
{"formula": "Pb2SnCl8", "space_group": "C2/m", "property": "electric field gradients and quadrupole couplings", "method": {"name": "r²SCAN+rVV10", "program": "dft", "known_error": "In our tests on 74 crystals, 83 quadrupole couplings of various elements lay typically 10% from the measured ones, and within 25% four times in five, though small ones can be far off."}, "notes": ["The gradients are for atoms at rest. Vzz is the tensor's principal value of largest size. A coupling is the size of eQVzz/h, for the isotope's tabulated quadrupole moment Q (Stone, IAEA, INDC(NDS)-0833, 2021). A site's number counts its element's sites in the structure's order.", "Spin–orbit coupling is left out, which can move the gradients at and beside Pb and Sn. In our tests it moved some heavy elements' by next to nothing, and Bi's in Bi₂Se₃ by over half.", "We haven't compared a gradient at Pb with measurement, so the known error doesn't cover it.", "The remaining notes are on the crystal's structure and ground state.", "Without spin–orbit coupling, the gap in r²SCAN+rVV10 of a halide of Tl or Pb is typically about 10% too narrow.", "With spin–orbit coupling a gap in r²SCAN+rVV10 is usually too narrow, so it needn't be nearer the real one than the gap without."], "caution": "The crystal's structure or ground state is in some doubt; see the notes after the results.", "structure": {"cell": {"a": 12.024, "b": 9.133, "c": 5.9, "beta": 109.42}, "sites": [["Pb", "4i", 0.3527, 0, 0.6506], ["Sn", "2a", 0, 0, 0], ["Cl", "4i", 0.1179, 0, 0.7483], ["Cl", "4i", 0.4076, 0, 0.1904], ["Cl", "8j", 0.1363, 0.1866, 0.255]], "relaxed_in": "r²SCAN+rVV10", "starting_structure": "a calculated one from the Alexandria database"}, "values": {"sites": {"Pb": {"Vzz_1e21_V_per_m2": -19.0, "asymmetry": 0.09}, "Sn": {"Vzz_1e21_V_per_m2": -11.5, "asymmetry": 0.16}, "Cl1": {"Vzz_1e21_V_per_m2": 23.2, "asymmetry": 0.03, "Vzz_axis": "towards a neighbouring Sn", "isotope": "35Cl", "quadrupole_coupling_size_MHz": 45.9, "highest_NQR_line_MHz": 22.9}, "Cl2": {"Vzz_1e21_V_per_m2": -8.93, "asymmetry": 0.17, "Vzz_axis": "along b", "isotope": "35Cl", "quadrupole_coupling_size_MHz": 17.6, "highest_NQR_line_MHz": 8.87}, "Cl3": {"Vzz_1e21_V_per_m2": 16.7, "asymmetry": 0.5, "Vzz_axis": "towards a neighbouring Sn", "isotope": "35Cl", "quadrupole_coupling_size_MHz": 33.0, "highest_NQR_line_MHz": 17.2}}}, "ground_state": {"method": "r²SCAN+rVV10", "program": "dft", "energy_above_hull_meV_per_atom": 32, "magnetic_order": "none"}, "notes_on_the_results": {"notes": ["By Löwdin's projections, Cl1's p orbital along the axis of Vzz holds 1.54 electrons, and the two across it 1.94 each on average; Cl2's p orbital along the axis of Vzz holds 1.94 electrons, and the two across it 1.76 each on average; Cl3's p orbital along the axis of Vzz holds 1.61 electrons, and the two across it 1.91 each on average. These counts move charge from anions to cations, so they compare only between sites with like neighbours, and to about 0.03 electron. In our tests such counts followed large changes of a gradient, but not always those of about 10%.", "The remaining notes are on the crystal's structure and ground state.", "The crystal's strongest bonds, judged by their lengths, formed layers before its relaxation, and now form a three-dimensional network."]}, "run_times": {"this_property": ["r²SCAN+rVV10 single point with electric field gradients (11 atoms, 120 k-points): 11 s on 16 vCPUs (Intel Xeon).", "r²SCAN+rVV10 single point (11 atoms, 120 k-points): 9 s on 16 vCPUs (Intel Xeon).", "Together these used 5.3 vCPU-minutes."]}}